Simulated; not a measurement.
{"formula": "Sc2RuGa3", "space_group": "R-3m", "property": "relaxed structure and formation energy", "method": {"name": "r²SCAN", "program": "dft", "known_error": "On alloys and other crystals with few anions or none in our tests, it missed measured formation enthalpies by 0.05 eV per atom and volumes by 1.5% on average. Its competing phases and elements may have used any of our builds. Put on one zero, their energies agreed within 0.13 meV per atom in nine of ten, but about one magnetic run in fifty ended in another state."}, "notes": ["A learned potential took the relaxation's first steps, and DFT finished it. No distortion of lower symmetry was looked for, except any that an order of spins or orbitals brings, so the crystal may be unstable against one.", "The hull is built from a list of measured and predicted phases of these elements, in the same method. Most of those were relaxed by a learned potential and then loosely by DFT, which in a few left the potential's cell as it was.", "In our tests the cohesive energies of 22 transition metals missed by 0.4 eV per atom on average, and a compound carries its elements' errors in proportion.", "The states at the Fermi level are averaged over about 0.1 eV.", "The formation energy is relative to hcp Sc (ferromagnetic in r²SCAN, unlike the real metal; the moments lower that metal by about 40 meV per Sc atom), hcp Ru and α-Ga."], "caution": "Some of these results are doubtful; see the notes after them.", "values": {"formation_energy_eV_per_atom": -0.662, "energy_above_hull_meV_per_atom": 48, "cohesive_energy_eV_per_atom": 4.47, "band_gap_eV": 0.0, "states_at_fermi_level_per_eV_per_atom": 0.61, "unenhanced_sommerfeld_coefficient_mJ_per_K2_per_mol_of_atoms": 1.44, "density_g_per_cm3": 6.66, "volume_Å3_per_atom": 16.62, "magnetic_order": "none", "dimensions_of_bonding": 3, "is_polar": false, "nearest_neighbours_Å": {"Ru–Ga": 2.6, "Sc–Ga": 3.01}, "neighbours": {"Sc": "9 Ga (3 at 3.01 and 6 at 3.07 Å), 3 Ru at 3.05 Å and 4 Sc (3 at 3.17 and 1 at 3.23 Å)", "Ru": "6 Ga at 2.60 Å and 6 Sc at 3.05 Å [icosahedron]", "Ga": "2 Ru at 2.60 Å, 4 Ga at 2.61 Å and 6 Sc (2 at 3.01 and 4 at 3.07 Å) [icosahedron]"}, "lowest_mixture_of_other_formulas": [{"formula": "Sc6Ru5Ga7", "space_group": "P6_3/mcm", "share_of_atoms": 0.517, "formation_energy_eV_per_atom": -0.683, "structure_is_by_analogy": true}, {"formula": "Sc3Ga5", "space_group": "Pnma", "share_of_atoms": 0.368, "formation_energy_eV_per_atom": -0.655, "structure_is_from": "the Materials Project"}, {"formula": "ScRuGa3", "space_group": "Pm-3m", "share_of_atoms": 0.115, "formation_energy_eV_per_atom": -0.614, "structure_is_by_analogy": true}], "energy_above_that_mixture_meV_per_atom": 3}, "structure": {"cell": {"a": 5.22, "c": 12.678}, "sites": [["Sc", "6c", 0, 0, 0.3726], ["Ru", "3a", 0, 0, 0], ["Ga", "9d", 0.5, 0, 0.5]], "relaxed_in": "r²SCAN", "before_relaxation": {"source": "a calculated one from the Alexandria database", "space_group": "R-3m", "cell": {"a": 5.263, "c": 12.748}, "sites": [["Sc", "6c", 0, 0, 0.3721], ["Ru", "3a", 0, 0, 0], ["Ga", "9d", 0.5, 0, 0.5]]}}, "notes_on_the_results": {"notes": ["The crystal lies 48 meV per atom above another structure of this formula, one built by analogy with a form of Sc₂RuAl₃, in space group P6_3/mmc. That structure has a formation energy of −0.709 eV per atom and 16.6 Å³ per atom, and is listed with 12 atoms in its primitive cell. On its own mesh of k-points, that structure's gap is zero in r²SCAN.", "No lower state came from starting with parallel or opposed spins."]}, "run_times": {"relaxation_and_ground_state": ["The learned potential PET-MAD, first guess at the structure, which DFT may not use (6 atoms): 12 s on 4 vCPUs (AMD EPYC).", "r²SCAN single point, 9 runs: from 5 s (6 atoms, 400 k-points, light settings) to 29 s (12 atoms, 200 k-points, spin-polarised, light settings) on 4 vCPUs (Intel Xeon), summing to 1.7 min.", "r²SCAN single point, 2 runs (12 atoms, spin-polarised, light settings): 8 s (216 k-points) and 20 s (200 k-points) on 16 vCPUs.", "r²SCAN relaxation (6 atoms, 7×7×7 k-mesh, 5 steps): 11 s on 4 vCPUs (Intel Xeon).", "r²SCAN single point with band energies (6 atoms, 432 k-points, bands at 247 k-points): 21 s on 4 vCPUs (Intel Xeon).", "Together these used 17 vCPU-minutes."]}}